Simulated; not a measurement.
{"material": "Zn(0001) on Zr-ended ZrB₂(0001) (aluminium diboride structure)", "family": "metal films on borides", "design": {"metal": "Zn(0001)", "substrate": "ZrB2(0001):Zr"}, "interface": "Zn(0001) on Zr-ended ZrB₂(0001) (aluminium diboride structure)", "metal_structure": "hcp", "model": "A clean film on a clean face, at 0 K. It is strained to a common cell with at least six of its atoms to a layer, and never to a smaller one or a multiple of that, even where the two lattices match, so it usually meets the face at many different sites. The work of adhesion is the work to part them, or twice the metal's surface energy if that is less. The contact angle follows from it by the Young–Dupré equation.", "method": "r²SCAN+rVV10 with PAW at 450 eV, in the DFT code. The learned potential PET-MAD searched for the face's reconstruction and the film's placing, and DFT relaxed the lowest that it found, with the ceramic's lower half held and the film's outer layers rigid. There is no dipole correction. Each material's crystal and surface energy, and an insulator's band edges, were calculated once beforehand, and aren't among this design's timed runs.", "check_against_measurements": {"summary": "The work of adhesion was compared with published wetting, mostly read at second hand (Samsonov 1973, Passerone 2006 and 2007, and others). Nearly all is of liquid drops, whose works were divided by 0.78, the median ratio of the liquids' measured tensions to the calculated surface energies. On 18 pairs, changes were 1.21 J/m² off, against 1.36 for predicting none. All 18 were calculated to wet fully, though 13 were measured at over 90°, perhaps on oxidised faces. Each value is then twice the metal's surface energy, whatever the substrate. With one disputed pair, Cu on TiB₂, the method is no better than predicting no change. The height is unchecked. Those pairs are all on TiB₂, ZrB₂ and HfB₂, so the other borides are unchecked, as are films of Sb, Bi and compounds.", "properties": {"work of adhesion": {"bar": "missed, with an error in a change of 1.21 J/m² where at most 0.45 was allowed, and 55% of signs right where 80% were needed", "least_change_taken_as_resolved": "1.3 J/m²"}}}, "work_of_adhesion_J_per_m2": 1.15, "work_to_part_J_per_m2": 3.35, "work_to_part_before_sides_relax_J_per_m2": 3.75, "work_to_part_by_PET_MAD_J_per_m2": 2.87, "given_back_as_sides_relax_J_per_m2": {"film": 0.36, "ceramic": 0.04}, "contact_angle_degrees": 0, "metal_surface_energy_J_per_m2": 0.58, "ceramic_surface_energy_mean_of_both_faces_J_per_m2": 4.35, "first_layer_above_highest_ceramic_atom_angstrom": 2.24, "first_layer_to_nearest_ceramic_atom": {"Zn–B": {"least_angstrom": 4.05, "mean_angstrom": 4.16, "film_atoms": 13, "film_atoms_near_the_least": 12, "near_means_within_angstrom": 0.35}, "Zn–Zr": {"least_angstrom": 2.77, "mean_angstrom": 2.81, "film_atoms": 13, "film_atoms_near_the_least": 13, "near_means_within_angstrom": 0.35}}, "in_the_top_angstrom_of_a_cell_of_the_bare_face": "1 Zr", "area_angstrom2": 78.0, "film_principal_strains": [0.0058, 0.0058], "angle_as_laid_between_film_shortest_in_plane_bond_and_face_shortest_repeat_degrees": 13.9, "k_mesh": [3, 3, 1], "structure_relaxed_by_PET_MAD": {"cell_angstrom": [[9.492, 0.0, 0.0], [-4.746, 8.22, 0.0], [0.0, 0.0, 29.21]], "elements": ["B", "B", "B", "B", "B", "B", "B", "B", "B", "B", "B", "B", "B", "B", "B", "B", "B", "B", "Zr", "Zr", "Zr", "Zr", "Zr", "Zr", "Zr", "Zr", "Zr", "B", "B", "B", "B", "B", "B", "B", "B", "B", "B", "B", "B", "B", "B", "B", "B", "B", "B", "Zr", "Zr", "Zr", "Zr", "Zr", "Zr", "Zr", "Zr", "Zr", "B", "B", "B", "B", "B", "B", "B", "B", "B", "B", "B", "B", "B", "B", "B", "B", "B", "B", "Zr", "Zr", "Zr", "Zr", "Zr", "Zr", "Zr", "Zr", "Zr", "Zn", "Zn", "Zn", "Zn", "Zn", "Zn", "Zn", "Zn", "Zn", "Zn", "Zn", "Zn", "Zn", "Zn", "Zn", "Zn", "Zn", "Zn", "Zn", "Zn", "Zn", "Zn", "Zn", "Zn", "Zn", "Zn", "Zn", "Zn", "Zn", "Zn", "Zn", "Zn", "Zn", "Zn", "Zn", "Zn", "Zn", "Zn", "Zn", "Zn", "Zn", "Zn", "Zn", "Zn", "Zn", "Zn", "Zn", "Zn", "Zn", "Zn", "Zn", "Zn"], "positions_angstrom": [[0.001, 1.827, 5.5], [-1.581, 4.567, 5.5], [-3.163, 7.307, 5.5], [3.165, 1.827, 5.5], [1.583, 4.567, 5.5], [0.001, 7.307, 5.5], [6.329, 1.827, 5.5], [4.747, 4.567, 5.5], [3.165, 7.307, 5.5], [1.581, 0.914, 5.5], [-0.001, 3.654, 5.5], [-1.583, 6.394, 5.5], [4.745, 0.914, 5.5], [3.163, 3.654, 5.5], [1.581, 6.394, 5.5], [7.909, 0.914, 5.5], [6.327, 3.654, 5.5], [4.745, 6.394, 5.5], [0.0, 0.0, 7.142], [-1.582, 2.74, 7.142], [-3.164, 5.48, 7.142], [3.164, 0.0, 7.142], [1.582, 2.74, 7.142], [0.0, 5.48, 7.142], [6.328, 0.0, 7.142], [4.746, 2.74, 7.142], [3.164, 5.48, 7.142], [0.0, 1.827, 8.954], [-1.582, 4.567, 8.954], [-3.164, 7.307, 8.954], [3.164, 1.827, 8.954], [1.582, 4.567, 8.954], [-0.0, 7.307, 8.954], [6.328, 1.827, 8.954], [4.746, 4.567, 8.954], [3.164, 7.307, 8.954], [1.582, 0.913, 8.954], [0.0, 3.653, 8.954], [-1.582, 6.393, 8.954], [4.746, 0.913, 8.954], [3.164, 3.653, 8.954], [1.582, 6.393, 8.954], [7.91, 0.913, 8.954], [6.328, 3.653, 8.954], [4.746, 6.393, 8.954], [-0.0, 0.002, 10.742], [-1.579, 2.736, 10.734], [-3.168, 5.486, 10.734], [3.158, 0.001, 10.734], [1.579, 2.736, 10.734], [-0.0, 5.481, 10.725], [6.333, 0.002, 10.734], [4.746, 2.742, 10.726], [3.166, 5.487, 10.734], [0.004, 1.818, 12.538], [-1.583, 4.565, 12.5], [-3.174, 7.31, 12.538], [3.16, 1.823, 12.515], [1.585, 4.569, 12.501], [-0.002, 7.311, 12.5], [6.334, 1.828, 12.515], [4.743, 4.573, 12.514], [3.171, 7.316, 12.538], [1.576, 0.908, 12.539], [0.003, 3.649, 12.514], [-1.589, 6.397, 12.513], [4.745, 0.916, 12.502], [3.164, 3.656, 12.502], [1.587, 6.401, 12.514], [7.921, 0.913, 12.539], [6.329, 3.654, 12.501], [4.743, 6.406, 12.539], [9.495, 0.002, 14.378], [7.909, 2.769, 14.23], [6.333, 5.446, 14.219], [3.191, -0.009, 14.231], [1.612, 2.763, 14.222], [0.001, 5.485, 14.17], [6.296, 0.018, 14.221], [4.747, 2.743, 14.187], [3.143, 5.466, 14.23], [2.098, 15.051, 16.592], [3.499, 12.85, 16.551], [4.65, 15.214, 16.557], [4.741, 8.218, 17.202], [4.901, 10.721, 16.598], [6.104, 13.044, 16.556], [12.001, 7.105, 16.588], [7.011, 9.358, 16.661], [8.12, 11.63, 16.596], [9.352, 13.897, 16.657], [9.585, 9.447, 16.6], [1.266, 11.805, 16.588], [2.614, 9.62, 16.656], [2.148, 13.119, 18.815], [3.936, 11.21, 19.004], [4.724, 13.706, 18.872], [0.366, 14.927, 19.15], [5.844, 9.327, 19.142], [6.529, 11.778, 18.851], [7.281, 14.278, 19.004], [7.697, 7.419, 19.003], [8.382, 9.931, 18.994], [9.118, 12.43, 19.002], [10.238, 8.009, 18.879], [10.916, 10.541, 18.99], [3.217, 8.646, 19.137], [1.798, 14.552, 21.34], [3.624, 12.655, 21.34], [4.354, 15.185, 21.34], [4.719, 8.229, 21.34], [5.449, 10.758, 21.34], [6.179, 13.288, 21.34], [11.655, 7.597, 21.34], [7.274, 8.861, 21.34], [8.005, 11.391, 21.34], [8.735, 13.92, 21.34], [9.83, 9.494, 21.34], [1.068, 12.023, 21.34], [2.894, 10.126, 21.34], [2.164, 13.077, 23.71], [3.989, 11.18, 23.71], [4.719, 13.709, 23.71], [0.338, 14.974, 23.71], [5.814, 9.283, 23.71], [6.544, 11.812, 23.71], [7.274, 14.342, 23.71], [7.64, 7.386, 23.71], [8.37, 9.915, 23.71], [9.1, 12.445, 23.71], [10.195, 8.018, 23.71], [10.925, 10.548, 23.71], [3.259, 8.651, 23.71]]}, "structure_relaxed_by_DFT": {"cell_angstrom": [[9.492, 0.0, 0.0], [-4.746, 8.22, 0.0], [0.0, 0.0, 29.21]], "elements": ["B", "B", "B", "B", "B", "B", "B", "B", "B", "B", "B", "B", "B", "B", "B", "B", "B", "B", "Zr", "Zr", "Zr", "Zr", "Zr", "Zr", "Zr", "Zr", "Zr", "B", "B", "B", "B", "B", "B", "B", "B", "B", "B", "B", "B", "B", "B", "B", "B", "B", "B", "Zr", "Zr", "Zr", "Zr", "Zr", "Zr", "Zr", "Zr", "Zr", "B", "B", "B", "B", "B", "B", "B", "B", "B", "B", "B", "B", "B", "B", "B", "B", "B", "B", "Zr", "Zr", "Zr", "Zr", "Zr", "Zr", "Zr", "Zr", "Zr", "Zn", "Zn", "Zn", "Zn", "Zn", "Zn", "Zn", "Zn", "Zn", "Zn", "Zn", "Zn", "Zn", "Zn", "Zn", "Zn", "Zn", "Zn", "Zn", "Zn", "Zn", "Zn", "Zn", "Zn", "Zn", "Zn", "Zn", "Zn", "Zn", "Zn", "Zn", "Zn", "Zn", "Zn", "Zn", "Zn", "Zn", "Zn", "Zn", "Zn", "Zn", "Zn", "Zn", "Zn", "Zn", "Zn", "Zn", "Zn", "Zn", "Zn", "Zn", "Zn"], "positions_angstrom": [[0.001, 1.827, 5.5], [-1.581, 4.567, 5.5], [-3.163, 7.307, 5.5], [3.165, 1.827, 5.5], [1.583, 4.567, 5.5], [0.001, 7.307, 5.5], [6.329, 1.827, 5.5], [4.747, 4.567, 5.5], [3.165, 7.307, 5.5], [1.581, 0.914, 5.5], [-0.001, 3.654, 5.5], [-1.583, 6.394, 5.5], [4.745, 0.914, 5.5], [3.163, 3.654, 5.5], [1.581, 6.394, 5.5], [7.909, 0.914, 5.5], [6.327, 3.654, 5.5], [4.745, 6.394, 5.5], [0.0, 0.0, 7.142], [-1.582, 2.74, 7.142], [-3.164, 5.48, 7.142], [3.164, 0.0, 7.142], [1.582, 2.74, 7.142], [0.0, 5.48, 7.142], [6.328, 0.0, 7.142], [4.746, 2.74, 7.142], [3.164, 5.48, 7.142], [0.0, 1.827, 8.954], [-1.582, 4.567, 8.954], [-3.164, 7.307, 8.954], [3.164, 1.827, 8.954], [1.582, 4.567, 8.954], [0.0, 7.307, 8.954], [6.328, 1.827, 8.954], [4.746, 4.567, 8.954], [3.164, 7.307, 8.954], [1.582, 0.913, 8.954], [0.0, 3.653, 8.954], [-1.582, 6.393, 8.954], [4.746, 0.913, 8.954], [3.164, 3.653, 8.954], [1.582, 6.393, 8.954], [7.91, 0.913, 8.954], [6.328, 3.653, 8.954], [4.746, 6.393, 8.954], [-0.001, -0.0, 10.753], [-1.58, 2.735, 10.74], [-3.168, 5.484, 10.74], [3.157, -0.0, 10.74], [1.58, 2.735, 10.74], [-0.0, 5.48, 10.733], [6.333, 0.001, 10.74], [4.745, 2.74, 10.736], [3.166, 5.485, 10.74], [0.002, 1.816, 12.53], [-1.586, 4.564, 12.486], [-3.176, 7.309, 12.529], [3.159, 1.821, 12.501], [1.585, 4.566, 12.487], [-0.002, 7.31, 12.486], [6.333, 1.826, 12.502], [4.742, 4.572, 12.502], [3.17, 7.315, 12.53], [1.573, 0.905, 12.531], [0.003, 3.644, 12.497], [-1.592, 6.394, 12.497], [4.743, 0.913, 12.49], [3.163, 3.654, 12.49], [1.586, 6.401, 12.498], [7.919, 0.91, 12.532], [6.327, 3.652, 12.49], [4.742, 6.403, 12.532], [9.49, -0.001, 14.372], [7.907, 2.771, 14.201], [6.334, 5.443, 14.196], [3.19, -0.015, 14.201], [1.608, 2.764, 14.197], [-0.002, 5.48, 14.146], [6.291, 0.011, 14.198], [4.744, 2.739, 14.174], [3.136, 5.463, 14.203], [2.065, 15.022, 16.557], [3.505, 12.825, 16.524], [4.603, 15.21, 16.528], [4.74, 8.223, 17.138], [4.939, 10.725, 16.564], [6.119, 13.072, 16.529], [11.973, 7.142, 16.563], [7.024, 9.317, 16.613], [8.095, 11.61, 16.574], [9.298, 13.913, 16.616], [9.618, 9.432, 16.576], [1.252, 11.839, 16.564], [2.647, 9.653, 16.615], [2.156, 13.118, 18.807], [3.925, 11.19, 18.922], [4.727, 13.706, 18.818], [0.384, 14.934, 19.089], [5.837, 9.332, 19.086], [6.526, 11.777, 18.827], [7.309, 14.271, 18.926], [7.692, 7.438, 18.927], [8.383, 9.938, 18.935], [9.13, 12.427, 18.942], [10.247, 8.005, 18.839], [10.913, 10.533, 18.93], [3.221, 8.632, 19.083], [1.808, 14.55, 21.231], [3.633, 12.653, 21.231], [4.363, 15.182, 21.231], [4.728, 8.226, 21.231], [5.459, 10.756, 21.231], [6.189, 13.285, 21.231], [11.665, 7.594, 21.231], [7.284, 8.859, 21.231], [8.014, 11.388, 21.231], [8.744, 13.917, 21.231], [9.839, 9.491, 21.231], [1.078, 12.02, 21.231], [2.903, 10.123, 21.231], [2.173, 13.074, 23.601], [3.998, 11.177, 23.601], [4.728, 13.706, 23.601], [0.348, 14.971, 23.601], [5.824, 9.28, 23.601], [6.554, 11.81, 23.601], [7.284, 14.339, 23.601], [7.649, 7.383, 23.601], [8.379, 9.913, 23.601], [9.109, 12.442, 23.601], [10.204, 8.016, 23.601], [10.935, 10.545, 23.601], [3.268, 8.648, 23.601]]}, "work_of_adhesion_is_capped": "The calculated work to part is larger than the metal's own work of cohesion, so the work of adhesion is the latter. The work to part is the interface's, and a margin of under about 0.1 J/m² doesn't settle which would break first.", "run_times": ["search of a film's placings with PET-MAD (133 atoms): 113 s on 16 vCPUs (AMD EPYC).", "r²SCAN+rVV10 relaxation of a slab, 5 runs (52 to 133 atoms): 27 to 444 s each on 16 vCPUs (AMD EPYC)."]}